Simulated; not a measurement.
{"material": "ZrH on GaN(10-10)", "family": "contacts to nitride semiconductors", "design": {"semiconductor": "GaN", "face": "(10-10)", "contact": "ZrH"}, "name": "ZrH on GaN(10-10)", "semiconductor": "GaN", "semiconductor_face": "(10-10)", "contact": "ZrH", "contact_structure": "relaxed from COD 1540981", "contact_space_group": "P4_2/mmc", "spin": "none, so any magnetic order is left out", "terminating_element": null, "segregated_element": null, "method": "Periodic cells of alternating semiconductor and contact, each with two interfaces and its own orientation of the contact, which takes the strain. The learned potential PET-MAD chose each cell's endings and arrangement. Our DFT code then relaxed all but the semiconductor's middle in r²SCAN (PAW, 480 eV). A barrier joins r²SCAN's Fermi level to the bulk's HSE06 band edges through the electrostatic potential in that middle, with spin–orbit coupling in the valence edge. It and the interface energy are means of the cell's two interfaces. The interface energy is against the bulk semiconductor and the strained contact, whose strain energy is the learned potential's, at the chemical potentials given, which are in the middle of any range that is left free, and against the pure element for any added atoms. That with no reservoir has each cell at the potentials that favour it least, of those that the two crystals allow. A relaxation has settled once its forces are under 0.12 eV/Å and the next step promises under 0.03 eV, or once they are under 0.35 eV/Å and two steps have gained under 0.03 eV.", "check_against_measurements": {"summary": "This method failed its comparison with measurements on such contacts. Against published electron barriers of 13 contacts on GaN and AlN, it was 1.16 eV off (root mean square), though studies of n-type and p-type layers differ by more than that among themselves. Within one study, the difference between two contacts was 1.00 eV off, which is worse than the 0.42 eV of predicting none. AlGaN₂, BN, most compounds and interface energies are unchecked. That comparison came before the search was made to favour stoichiometric faces, and a rerun of most of its cases was still worse than predicting none. The calculated gaps of GaN and AlN are 3.15 and 5.61 eV, against a measured 3.43 (Liu et al., MRS Proceedings) and 6.02 (Physical Review B 82, 075208, 2010). So these values are this method's, and aren't known to be a real contact's.", "properties": {}}, "notes": ["every interface is clean and at 0 K; the search lets the outer 3 to 4 Å of each crystal mix, which for a reactive metal can take up most or all of the contact, as that may be only 11 Å thick", "the search is short and can miss the lowest arrangement, and the barriers have no image lowering or band bending", "the k-mesh is shifted to leave out the zone's centre, so states at a band's very edge aren't sampled; a negative barrier means that the Fermi level lies in the band, and its size is rough", "VASP supplied the band edges' small steps from the k-mesh to the true extrema, and the spin–orbit shift", "in choosing the cells, any more or less N than a stoichiometric face has was priced at whichever end of the semiconductor's range of chemical potentials favours it least"], "caution": "Some of these results are doubtful; see the notes after them.", "electron_barrier_eV": 0.73, "hole_barrier_eV": 2.42, "hse06_band_gap_eV": 3.15, "interface_energy_J_per_m2": -0.96, "interface_energy_with_no_reservoir_J_per_m2": -0.33, "values_are": "means over the cells", "cells_without_a_result": 0, "barrier_standard_error_eV": 0.25, "barrier_standard_error_is": "from the difference between a cell's two interfaces", "chemical_potentials_against_the_elements_eV": {"Ga": -0.65, "N": -0.65, "Zr": -0.49, "H": -0.49}, "cells": [{"contact_face": "(100)", "contact_strains_percent": [4.5, -1.9], "area_angstrom2": 33.1, "formula": "H16Ga29N32Zr15", "electron_barrier_eV": 0.6, "hole_barrier_eV": 2.55, "interface_energy_J_per_m2": -1.16, "rough_electron_barriers_at_the_semiconductors_upper_and_lower_faces_from_the_field_in_its_middle_eV": [0.41, 0.8], "k_mesh": [6, 6, 1], "largest_force_eV_per_angstrom": 0.089, "relaxation_settled": true, "thickest_mixed_layer_angstrom": 1.1, "contact_atoms": 31, "contact_atoms_over_3.6_angstrom_from_the_semiconductors": 16, "structure_from_the_learned_potential": {"lattice_angstrom": [[3.188, 5.194, 0.0], [-3.188, 5.194, 0.0], [0.112, -0.357, 32.418]], "species": ["H", "Zr", "H", "H", "Zr", "H", "Zr", "Zr", "N", "Ga", "Zr", "N", "Ga", "N", "Ga", "N", "N", "N", "Ga", "Ga", "Ga", "Ga", "N", "N", "N", "N", "Ga", "Ga", "Ga", "N", "Ga", "N", "Ga", "N", "Ga", "N", "Ga", "N", "Ga", "N", "Ga", "N", "Ga", "N", "Ga", "N", "Ga", "N", "Ga", "N", "Ga", "N", "Ga", "N", "Ga", "N", "Ga", "N", "Ga", "N", "Ga", "Ga", "N", "N", "N", "N", "Ga", "Ga", "N", "N", "Zr", "Zr", "H", "Zr", "Zr", "H", "H", "H", "H", "H", "H", "Zr", "Zr", "Zr", "Zr", "H", "Zr", "Zr", "H", "H", "H", "H"], "cartesian_positions_angstrom": [[-0.17, 4.341, -15.056], [1.409, 2.949, -15.068], [-0.126, 9.517, -14.955], [-0.176, 6.789, -14.822], [-1.755, 2.941, -14.814], [1.705, 4.315, -13.501], [-0.032, 0.472, -13.271], [-0.049, 5.348, -13.252], [-0.156, 2.849, -13.157], [1.343, 7.725, -12.003], [1.657, 2.852, -11.999], [-1.577, 5.932, -11.906], [1.599, 5.262, -10.225], [-1.587, 3.236, -10.159], [-1.589, 5.2, -10.104], [1.596, 3.268, -9.988], [-0.008, 0.64, -9.214], [0.017, 5.834, -9.211], [-0.018, 2.587, -9.163], [0.028, 7.783, -9.147], [-0.007, 10.383, -7.353], [0.008, 5.185, -7.354], [-0.015, 3.23, -7.352], [0.012, 8.428, -7.342], [-1.594, 5.83, -6.455], [1.594, 5.828, -6.441], [-1.596, 7.786, -6.433], [1.595, 7.784, -6.41], [1.594, 5.191, -4.59], [1.593, 3.235, -4.607], [-1.594, 5.198, -4.596], [-1.594, 3.242, -4.595], [0.0, 2.599, -3.682], [0.0, 0.642, -3.682], [0.0, 7.792, -3.682], [0.0, 5.836, -3.682], [0.0, 0.002, -1.841], [0.0, 8.433, -1.841], [0.0, 5.196, -1.841], [0.0, 3.239, -1.841], [1.594, 2.599, -0.92], [-1.594, 5.836, -0.92], [-1.594, 2.599, -0.92], [1.594, 5.836, -0.92], [-1.594, 5.196, 0.92], [-1.594, 3.239, 0.92], [1.594, 5.196, 0.92], [1.594, 3.239, 0.92], [0.0, 7.792, 1.841], [0.0, 5.836, 1.841], [0.0, 2.599, 1.841], [0.0, 0.642, 1.841], [0.0, 5.196, 3.682], [0.0, 3.239, 3.682], [0.0, 0.002, 3.682], [0.0, 8.433, 3.682], [-1.594, 2.602, 4.592], [1.594, 5.839, 4.602], [1.595, 2.604, 4.593], [-1.595, 5.84, 4.6], [-1.593, 5.208, 6.41], [1.597, 5.207, 6.414], [1.595, 3.254, 6.46], [-1.593, 3.256, 6.459], [0.002, 5.871, 7.316], [-0.0, 0.673, 7.323], [0.001, 2.636, 7.379], [0.002, 7.834, 7.378], [0.005, 3.179, 9.273], [0.002, 8.379, 9.273], [-0.026, 5.336, 9.354], [0.054, 0.15, 9.366], [-1.552, 4.79, 10.711], [1.603, 2.8, 10.683], [-1.593, 2.73, 10.724], [-0.034, 6.588, 10.995], [0.008, 1.377, 11.021], [1.504, 3.944, 12.469], [1.514, 6.612, 12.52], [-1.675, 6.595, 12.502], [-1.685, 3.895, 12.54], [-0.091, 5.295, 12.589], [3.082, 5.258, 12.624], [1.5, 2.664, 14.117], [1.466, 7.831, 14.187], [-0.12, 3.978, 14.201], [-0.12, 5.292, 15.803], [3.076, 5.267, 15.804], [1.497, 3.946, 15.777], [-1.71, 3.915, 15.863], [-1.704, 6.558, 15.712], [1.484, 6.585, 15.851]]}, "structure_relaxed_in_r2scan": {"lattice_angstrom": [[3.188, 5.194, 0.0], [-3.188, 5.194, 0.0], [0.159, -0.318, 32.397]], "species": ["H", "Zr", "H", "H", "Zr", "H", "Zr", "Zr", "N", "Ga", "Zr", "N", "Ga", "N", "Ga", "N", "N", "N", "Ga", "Ga", "Ga", "Ga", "N", "N", "N", "N", "Ga", "Ga", "Ga", "N", "Ga", "N", "Ga", "N", "Ga", "N", "Ga", "N", "Ga", "N", "Ga", "N", "Ga", "N", "Ga", "N", "Ga", "N", "Ga", "N", "Ga", "N", "Ga", "N", "Ga", "N", "Ga", "N", "Ga", "N", "Ga", "Ga", "N", "N", "N", "N", "Ga", "Ga", "N", "N", "Zr", "Zr", "H", "Zr", "Zr", "H", "H", "H", "H", "H", "H", "Zr", "Zr", "Zr", "Zr", "H", "Zr", "Zr", "H", "H", "H", "H"], "cartesian_positions_angstrom": [[-0.243, 4.346, -15.059], [1.299, 2.96, -15.053], [-0.161, 9.553, -14.944], [-0.239, 6.837, -14.807], [-1.821, 2.956, -14.781], [1.718, 4.334, -13.478], [-0.018, 0.496, -13.278], [-0.083, 5.308, -13.254], [-0.123, 2.837, -13.151], [1.359, 7.848, -12.02], [1.674, 2.863, -12.002], [-1.55, 5.946, -11.897], [1.603, 5.251, -10.264], [-1.576, 3.247, -10.143], [-1.584, 5.212, -10.104], [1.6, 3.264, -9.977], [-0.009, 0.642, -9.208], [0.029, 5.839, -9.204], [-0.014, 2.587, -9.166], [0.033, 7.786, -9.154], [-0.006, 10.387, -7.367], [0.016, 5.189, -7.367], [-0.008, 3.235, -7.337], [0.016, 8.433, -7.333], [-1.589, 5.833, -6.452], [1.598, 5.832, -6.434], [-1.591, 7.787, -6.437], [1.599, 7.788, -6.414], [1.595, 5.191, -4.597], [1.595, 3.237, -4.598], [-1.594, 5.199, -4.606], [-1.594, 3.243, -4.587], [0.0, 2.599, -3.682], [0.0, 0.642, -3.682], [0.0, 7.792, -3.682], [0.0, 5.836, -3.682], [0.0, 0.002, -1.841], [0.0, 8.433, -1.841], [0.0, 5.196, -1.841], [0.0, 3.239, -1.841], [1.594, 2.599, -0.92], [-1.594, 5.836, -0.92], [-1.594, 2.599, -0.92], [1.594, 5.836, -0.92], [-1.594, 5.196, 0.92], [-1.594, 3.239, 0.92], [1.594, 5.196, 0.92], [1.594, 3.239, 0.92], [0.0, 7.792, 1.841], [0.0, 5.836, 1.841], [0.0, 2.599, 1.841], [0.0, 0.642, 1.841], [0.0, 5.196, 3.682], [0.0, 3.239, 3.682], [0.0, 0.002, 3.682], [0.0, 8.433, 3.682], [-1.595, 2.596, 4.602], [1.594, 5.836, 4.589], [1.594, 2.597, 4.601], [-1.595, 5.836, 4.59], [-1.597, 5.187, 6.414], [1.591, 5.184, 6.414], [1.59, 3.237, 6.454], [-1.599, 3.239, 6.454], [0.0, 5.845, 7.302], [-0.006, 0.648, 7.304], [-0.006, 2.608, 7.384], [-0.005, 7.804, 7.389], [-0.01, 3.149, 9.268], [-0.022, 8.355, 9.274], [-0.035, 5.35, 9.355], [0.028, 0.165, 9.36], [-1.574, 4.834, 10.691], [1.578, 2.792, 10.66], [-1.607, 2.768, 10.693], [-0.013, 6.574, 10.982], [-0.035, 1.382, 10.993], [1.527, 3.97, 12.479], [1.523, 6.684, 12.507], [-1.654, 6.675, 12.466], [-1.682, 3.931, 12.558], [-0.07, 5.317, 12.592], [3.096, 5.311, 12.616], [1.551, 2.713, 14.098], [1.468, 7.888, 14.18], [-0.085, 3.991, 14.185], [-0.092, 5.33, 15.806], [3.113, 5.317, 15.768], [1.531, 3.987, 15.77], [-1.695, 3.933, 15.851], [-1.678, 6.626, 15.727], [1.51, 6.651, 15.853]]}}, {"contact_face": "(001)", "contact_strains_percent": [6.6, -1.9], "area_angstrom2": 66.2, "formula": "H36Ga64N68Zr42", "electron_barrier_eV": 0.85, "hole_barrier_eV": 2.3, "interface_energy_J_per_m2": -0.77, "rough_electron_barriers_at_the_semiconductors_upper_and_lower_faces_from_the_field_in_its_middle_eV": [1.31, 0.4], "k_mesh": [4, 4, 1], "largest_force_eV_per_angstrom": 0.11, "relaxation_settled": true, "thickest_mixed_layer_angstrom": 1.9, "contact_atoms": 78, "contact_atoms_over_3.6_angstrom_from_the_semiconductors": 32, "structure_from_the_learned_potential": {"lattice_angstrom": [[6.377, 0.0, 0.0], [0.0, 10.388, 0.0], [-1.612, -4.234, 39.637]], "species": ["H", "Zr", "Zr", "Zr", "Zr", "Zr", "Zr", "H", "H", "N", "H", "H", "N", "H", "N", "Zr", "Zr", "Zr", "Zr", "N", "Zr", "Zr", "N", "N", "Ga", "Ga", "Ga", "Ga", "Ga", "Ga", "N", "Ga", "N", "N", "N", "Ga", "N", "N", "N", "N", "Ga", "Ga", "Ga", "Ga", "Ga", "N", "Ga", "N", "Ga", "N", "Ga", "N", "Ga", "N", "Ga", "N", "Ga", "N", "Ga", "N", "Ga", "N", "Ga", "N", "Ga", "N", "Ga", "N", "Ga", "N", "Ga", "N", "Ga", "N", "Ga", "N", "Ga", "N", "Ga", "N", "Ga", "N", "Ga", "N", "Ga", "N", "Ga", "N", "Ga", "N", "Ga", "N", "Ga", "N", "Ga", "N", "Ga", "N", "Ga", "N", "Ga", "N", "Ga", "N", "Ga", "N", "Ga", "N", "Ga", "Ga", "Ga", "Ga", "N", "N", "N", "N", "N", "N", "N", "N", "Ga", "Ga", "Ga", "Ga", "Ga", "Ga", "Ga", "Ga", "N", "N", "N", "N", "N", "N", "N", "N", "Ga", "Ga", "Ga", "Ga", "Ga", "Ga", "Ga", "Ga", "N", "N", "Zr", "Zr", "Zr", "Zr", "Zr", "Zr", "N", "N", "N", "H", "H", "N", "H", "H", "H", "H", "Zr", "Zr", "Zr", "Zr", "Zr", "Zr", "H", "H", "H", "H", "H", "H", "Zr", "Zr", "Zr", "Zr", "Zr", "Zr", "H", "H", "H", "H", "H", "H", "Zr", "Zr", "Zr", "Zr", "Zr", "Zr", "H", "H", "H", "H", "H", "H", "Zr", "Zr", "Zr", "Zr", "Zr", "Zr", "H", "H", "H", "H", "H", "H"], "cartesian_positions_angstrom": [[1.595, 0.287, -14.934], [3.211, 0.338, -13.608], [3.211, 7.185, -13.57], [-0.006, 7.177, -13.582], [0.037, 3.858, -13.446], [0.004, 0.24, -13.554], [3.164, 3.936, -13.459], [4.842, 1.548, -13.251], [3.21, 8.819, -12.472], [0.009, 8.786, -12.466], [3.308, 5.68, -12.196], [6.276, 5.652, -12.187], [1.626, 3.84, -12.045], [4.776, 3.876, -12.024], [3.224, 0.431, -11.376], [4.804, 1.922, -11.254], [1.601, 1.936, -11.213], [1.586, 9.309, -11.162], [4.821, 9.275, -11.131], [6.366, 0.49, -11.054], [1.605, 5.504, -10.734], [4.778, 5.727, -10.587], [3.172, 5.696, -9.31], [0.021, 5.672, -9.282], [3.124, 7.829, -9.275], [0.068, 7.85, -9.253], [6.303, 2.983, -9.154], [3.249, 2.326, -8.974], [3.188, 10.441, -7.587], [3.185, 5.168, -7.42], [3.186, 8.435, -7.398], [0.006, 5.243, -7.349], [6.38, 8.396, -7.347], [6.371, 3.292, -7.275], [3.19, 3.24, -7.28], [6.374, 10.265, -7.037], [1.608, 0.635, -6.458], [4.765, 0.634, -6.452], [4.764, 5.834, -6.478], [1.615, 5.835, -6.468], [4.743, 7.774, -6.456], [1.636, 7.775, -6.443], [1.588, 2.6, -6.416], [4.787, 2.6, -6.401], [4.766, -0.012, -4.568], [4.782, 8.427, -4.624], [4.78, 5.199, -4.601], [4.784, 3.239, -4.588], [1.611, -0.007, -4.57], [1.594, 8.432, -4.617], [1.598, 5.194, -4.596], [1.592, 3.235, -4.595], [3.188, 7.792, -3.682], [3.188, 5.836, -3.682], [3.188, 2.599, -3.682], [3.188, 0.642, -3.682], [6.377, 7.792, -3.682], [6.377, 5.836, -3.682], [6.377, 2.599, -3.682], [6.377, 0.642, -3.682], [6.377, 0.002, -1.841], [6.377, 8.433, -1.841], [6.377, 5.196, -1.841], [6.377, 3.239, -1.841], [3.188, 0.002, -1.841], [3.188, 8.433, -1.841], [3.188, 5.196, -1.841], [3.188, 3.239, -1.841], [4.783, 7.792, -0.92], [4.783, 5.836, -0.92], [4.783, 2.599, -0.92], [4.783, 0.642, -0.92], [1.594, 7.792, -0.92], [1.594, 5.836, -0.92], [1.594, 2.599, -0.92], [1.594, 0.642, -0.92], [1.594, 0.002, 0.92], [1.594, 8.433, 0.92], [1.594, 5.196, 0.92], [1.594, 3.239, 0.92], [4.783, 0.002, 0.92], [4.783, 8.433, 0.92], [4.783, 5.196, 0.92], [4.783, 3.239, 0.92], [6.377, 7.792, 1.841], [6.377, 5.836, 1.841], [6.377, 2.599, 1.841], [6.377, 0.642, 1.841], [3.188, 7.792, 1.841], [3.188, 5.836, 1.841], [3.188, 2.599, 1.841], [3.188, 0.642, 1.841], [3.188, 0.002, 3.682], [3.188, 8.433, 3.682], [3.188, 5.196, 3.682], [3.188, 3.239, 3.682], [6.377, 0.002, 3.682], [6.377, 8.433, 3.682], [6.377, 5.196, 3.682], [6.377, 3.239, 3.682], [1.594, 7.797, 4.603], [1.594, 5.841, 4.591], [1.595, 2.598, 4.594], [1.593, 0.641, 4.599], [4.784, 7.797, 4.603], [4.782, 5.841, 4.591], [4.783, 2.598, 4.593], [4.783, 0.641, 4.599], [4.782, 5.2, 6.415], [1.596, 5.2, 6.415], [1.593, 10.392, 6.43], [4.784, 10.392, 6.43], [1.595, 3.243, 6.436], [4.783, 3.243, 6.436], [4.783, 8.437, 6.458], [1.594, 8.437, 6.458], [6.377, 5.853, 7.322], [3.188, 5.848, 7.33], [3.188, 0.641, 7.344], [6.377, 0.635, 7.355], [6.378, 2.592, 7.346], [3.189, 2.597, 7.349], [3.189, 7.802, 7.374], [6.378, 7.807, 7.381], [6.378, 5.2, 9.125], [3.19, 5.195, 9.141], [3.189, 10.404, 9.173], [0.001, 10.401, 9.193], [6.377, 3.245, 9.182], [3.189, 3.242, 9.194], [3.189, 8.444, 9.251], [6.378, 8.44, 9.265], [1.594, 5.859, 10.041], [4.785, 5.859, 10.04], [4.781, 0.675, 10.074], [1.596, 0.675, 10.074], [4.776, 7.794, 10.176], [1.602, 7.794, 10.177], [1.59, 2.662, 10.187], [4.787, 2.662, 10.188], [1.537, 4.916, 11.713], [4.848, 4.916, 11.713], [4.672, 0.16, 11.925], [1.712, 0.163, 11.927], [4.751, 8.366, 12.075], [1.631, 8.367, 12.076], [6.378, 8.59, 13.287], [3.189, 8.257, 13.53], [0.001, 1.546, 13.83], [3.191, 1.488, 13.949], [0.003, 4.541, 14.008], [3.192, 4.566, 14.009], [1.584, 3.016, 14.146], [4.799, 3.018, 14.147], [3.189, 6.518, 14.75], [6.379, 6.459, 14.774], [6.376, 10.076, 14.805], [3.188, 9.926, 14.821], [1.315, 8.241, 14.986], [5.06, 8.24, 14.987], [0.012, 1.604, 15.869], [0.01, 4.458, 16.055], [1.613, 6.518, 16.182], [4.764, 6.52, 16.183], [1.621, 9.932, 16.222], [4.752, 9.931, 16.223], [4.827, 3.004, 16.373], [1.563, 3.009, 16.373], [4.787, 4.803, 17.439], [4.807, 1.235, 17.468], [4.814, 8.213, 17.401], [1.592, 4.804, 17.442], [1.565, 1.239, 17.467], [1.563, 8.214, 17.4], [6.378, 4.796, 18.766], [6.374, 1.247, 18.8], [6.377, 8.21, 18.722], [3.191, 4.814, 18.687], [3.186, 1.236, 18.7], [3.188, 8.211, 18.652], [4.759, 4.772, 19.994], [4.747, 1.262, 20.007], [4.757, 8.217, 19.974], [1.621, 4.779, 19.992], [1.625, 1.267, 20.006], [1.619, 8.225, 19.977], [4.78, 6.501, 21.17], [4.784, 3.012, 21.149], [4.782, 9.927, 21.179], [1.602, 6.507, 21.169], [1.594, 3.02, 21.146], [1.594, 9.936, 21.183], [4.781, 4.743, 22.312], [4.787, 1.281, 22.334], [4.802, 8.216, 22.386], [1.592, 4.749, 22.308], [1.574, 1.296, 22.335], [1.578, 8.221, 22.386], [6.378, 4.677, 23.557], [6.366, 1.253, 23.627], [6.376, 8.279, 23.686], [3.181, 4.719, 23.565], [3.18, 1.284, 23.593], [3.192, 8.24, 23.636], [4.778, 4.697, 24.764], [4.754, 1.169, 24.854], [4.772, 8.304, 24.954], [1.595, 4.697, 24.869], [1.605, 1.278, 24.876], [1.604, 8.31, 24.974]]}, "structure_relaxed_in_r2scan": {"lattice_angstrom": [[6.377, 0.0, 0.0], [0.0, 10.388, 0.0], [-1.625, -4.19, 39.608]], "species": ["H", "Zr", "Zr", "Zr", "Zr", "Zr", "Zr", "H", "H", "N", "H", "H", "N", "H", "N", "Zr", "Zr", "Zr", "Zr", "N", "Zr", "Zr", "N", "N", "Ga", "Ga", "Ga", "Ga", "Ga", "Ga", "N", "Ga", "N", "N", "N", "Ga", "N", "N", "N", "N", "Ga", "Ga", "Ga", "Ga", "Ga", "N", "Ga", "N", "Ga", "N", "Ga", "N", "Ga", "N", "Ga", "N", "Ga", "N", "Ga", "N", "Ga", "N", "Ga", "N", "Ga", "N", "Ga", "N", "Ga", "N", "Ga", "N", "Ga", "N", "Ga", "N", "Ga", "N", "Ga", "N", "Ga", "N", "Ga", "N", "Ga", "N", "Ga", "N", "Ga", "N", "Ga", "N", "Ga", "N", "Ga", "N", "Ga", "N", "Ga", "N", "Ga", "N", "Ga", "N", "Ga", "N", "Ga", "N", "Ga", "Ga", "Ga", "Ga", "N", "N", "N", "N", "N", "N", "N", "N", "Ga", "Ga", "Ga", "Ga", "Ga", "Ga", "Ga", "Ga", "N", "N", "N", "N", "N", "N", "N", "N", "Ga", "Ga", "Ga", "Ga", "Ga", "Ga", "Ga", "Ga", "N", "N", "Zr", "Zr", "Zr", "Zr", "Zr", "Zr", "N", "N", "N", "H", "H", "N", "H", "H", "H", "H", "Zr", "Zr", "Zr", "Zr", "Zr", "Zr", "H", "H", "H", "H", "H", "H", "Zr", "Zr", "Zr", "Zr", "Zr", "Zr", "H", "H", "H", "H", "H", "H", "Zr", "Zr", "Zr", "Zr", "Zr", "Zr", "H", "H", "H", "H", "H", "H", "Zr", "Zr", "Zr", "Zr", "Zr", "Zr", "H", "H", "H", "H", "H", "H"], "cartesian_positions_angstrom": [[1.617, 0.25, -14.892], [3.24, 0.274, -13.579], [3.235, 7.165, -13.574], [0.019, 7.174, -13.54], [0.065, 3.847, -13.428], [-0.002, 0.196, -13.542], [3.178, 3.931, -13.431], [4.838, 1.519, -13.275], [3.249, 8.811, -12.492], [-0.012, 8.797, -12.452], [3.233, 5.632, -12.15], [6.373, 5.62, -12.121], [1.638, 3.8, -12.038], [4.796, 3.828, -12.012], [3.211, 0.4, -11.354], [4.804, 1.862, -11.245], [1.614, 1.887, -11.208], [1.61, 9.248, -11.187], [4.817, 9.223, -11.108], [6.39, 0.458, -11.019], [1.612, 5.336, -10.645], [4.775, 5.787, -10.599], [3.198, 5.744, -9.275], [-0.004, 5.633, -9.264], [3.092, 7.823, -9.278], [0.108, 7.802, -9.273], [6.34, 3.098, -9.206], [3.237, 2.424, -9.013], [3.179, 10.466, -7.6], [3.189, 5.185, -7.402], [3.181, 8.451, -7.398], [-0.0, 5.239, -7.322], [6.379, 8.402, -7.368], [6.371, 3.292, -7.286], [3.191, 3.26, -7.269], [6.37, 10.286, -7.11], [1.597, 0.643, -6.451], [4.768, 0.64, -6.449], [4.765, 5.855, -6.459], [1.612, 5.855, -6.457], [4.742, 7.799, -6.466], [1.632, 7.801, -6.445], [1.584, 2.605, -6.424], [4.791, 2.603, -6.411], [4.769, -0.006, -4.583], [4.782, 8.431, -4.615], [4.779, 5.199, -4.601], [4.784, 3.242, -4.584], [1.606, -0.001, -4.584], [1.594, 8.436, -4.606], [1.598, 5.196, -4.6], [1.592, 3.24, -4.59], [3.188, 7.792, -3.682], [3.188, 5.836, -3.682], [3.188, 2.599, -3.682], [3.188, 0.642, -3.682], [6.377, 7.792, -3.682], [6.377, 5.836, -3.682], [6.377, 2.599, -3.682], [6.377, 0.642, -3.682], [6.377, 0.002, -1.841], [6.377, 8.433, -1.841], [6.377, 5.196, -1.841], [6.377, 3.239, -1.841], [3.188, 0.002, -1.841], [3.188, 8.433, -1.841], [3.188, 5.196, -1.841], [3.188, 3.239, -1.841], [4.783, 7.792, -0.92], [4.783, 5.836, -0.92], [4.783, 2.599, -0.92], [4.783, 0.642, -0.92], [1.594, 7.792, -0.92], [1.594, 5.836, -0.92], [1.594, 2.599, -0.92], [1.594, 0.642, -0.92], [1.594, 0.002, 0.92], [1.594, 8.433, 0.92], [1.594, 5.196, 0.92], [1.594, 3.239, 0.92], [4.783, 0.002, 0.92], [4.783, 8.433, 0.92], [4.783, 5.196, 0.92], [4.783, 3.239, 0.92], [6.377, 7.792, 1.841], [6.377, 5.836, 1.841], [6.377, 2.599, 1.841], [6.377, 0.642, 1.841], [3.188, 7.792, 1.841], [3.188, 5.836, 1.841], [3.188, 2.599, 1.841], [3.188, 0.642, 1.841], [3.188, 0.002, 3.682], [3.188, 8.433, 3.682], [3.188, 5.196, 3.682], [3.188, 3.239, 3.682], [6.377, 0.002, 3.682], [6.377, 8.433, 3.682], [6.377, 5.196, 3.682], [6.377, 3.239, 3.682], [1.594, 7.799, 4.612], [1.594, 5.845, 4.583], [1.594, 2.601, 4.598], [1.594, 0.644, 4.595], [4.783, 7.799, 4.612], [4.783, 5.845, 4.583], [4.783, 2.601, 4.598], [4.783, 0.644, 4.595], [4.783, 5.212, 6.421], [1.594, 5.212, 6.421], [1.591, 10.404, 6.441], [4.785, 10.404, 6.441], [1.593, 3.255, 6.423], [4.784, 3.255, 6.424], [4.784, 8.45, 6.456], [1.593, 8.45, 6.456], [6.377, 5.87, 7.318], [3.188, 5.868, 7.319], [3.188, 0.66, 7.344], [6.377, 0.654, 7.358], [6.377, 2.61, 7.35], [3.188, 2.616, 7.347], [3.188, 7.82, 7.385], [6.377, 7.822, 7.391], [6.377, 5.225, 9.141], [3.189, 5.221, 9.145], [3.188, 10.446, 9.19], [-0.0, 10.438, 9.217], [6.376, 3.273, 9.16], [3.188, 3.272, 9.16], [3.189, 8.48, 9.246], [6.377, 8.472, 9.26], [1.596, 5.884, 10.045], [4.781, 5.884, 10.045], [4.781, 0.709, 10.104], [1.596, 0.709, 10.104], [4.776, 7.811, 10.172], [1.6, 7.812, 10.172], [1.593, 2.708, 10.186], [4.782, 2.708, 10.186], [1.565, 4.899, 11.725], [4.814, 4.897, 11.724], [4.64, 0.151, 11.953], [1.738, 0.152, 11.953], [4.753, 8.431, 12.058], [1.624, 8.432, 12.058], [6.376, 8.604, 13.275], [3.188, 8.173, 13.536], [0.001, 1.509, 13.895], [3.191, 1.422, 14.02], [0.002, 4.476, 13.992], [3.19, 4.497, 13.992], [1.587, 2.962, 14.16], [4.793, 2.964, 14.16], [3.189, 6.467, 14.772], [6.377, 6.383, 14.798], [6.374, 10.04, 14.778], [3.188, 9.842, 14.791], [1.399, 8.178, 14.93], [4.978, 8.18, 14.931], [0.001, 1.492, 15.968], [0.008, 4.502, 16.106], [1.628, 6.479, 16.172], [4.752, 6.482, 16.168], [1.632, 9.854, 16.223], [4.74, 9.854, 16.231], [4.832, 2.981, 16.376], [1.551, 2.979, 16.373], [4.787, 4.766, 17.476], [4.806, 1.204, 17.478], [4.828, 8.166, 17.427], [1.595, 4.763, 17.475], [1.567, 1.203, 17.478], [1.548, 8.168, 17.428], [6.38, 4.784, 18.789], [6.374, 1.193, 18.812], [6.377, 8.17, 18.73], [3.19, 4.849, 18.688], [3.187, 1.159, 18.688], [3.187, 8.169, 18.622], [4.758, 4.756, 20.018], [4.744, 1.226, 20.019], [4.755, 8.188, 20.007], [1.623, 4.759, 20.022], [1.628, 1.236, 20.015], [1.62, 8.19, 20.005], [4.784, 6.483, 21.201], [4.782, 2.98, 21.126], [4.786, 9.898, 21.197], [1.597, 6.486, 21.195], [1.59, 2.986, 21.122], [1.586, 9.908, 21.182], [4.785, 4.711, 22.275], [4.789, 1.262, 22.319], [4.813, 8.201, 22.362], [1.591, 4.713, 22.279], [1.574, 1.267, 22.311], [1.572, 8.21, 22.358], [6.374, 4.677, 23.546], [6.366, 1.255, 23.649], [6.38, 8.304, 23.693], [3.188, 4.65, 23.53], [3.183, 1.268, 23.593], [3.194, 8.282, 23.59], [4.774, 4.696, 24.776], [4.756, 1.19, 24.822], [4.768, 8.332, 24.914], [1.601, 4.718, 24.844], [1.61, 1.303, 24.852], [1.617, 8.293, 24.936]]}}], "notes_on_the_results": {"notes": ["in cell 2 one or more of the contact's atoms have at least four N neighbours, as in their nitride, which the mixed layer's thickness can miss; the barrier is that of this reacted interface", "in cell 1 the two interfaces together hold much more N than the semiconductor's formula gives, as the search could add and remove atoms; a real contact with less N to draw on could have another barrier", "in 1 of its 2 cells the two crystals have mixed, so the interface isn't abrupt: the barrier there is that of the mixed layer found, and not of the contact's own crystal and face, and the interface energy includes the heat of that reaction, as far as this thin cell and short search let it go", "the search could add or remove atoms at the chemical potentials given, as if from a reservoir, and the interface energy includes what that gained; had the two crystals been their only source, with pure elements left over, the same cells would give −0.33 J/m², or less if those elements reacted in turn"]}, "run_times": ["structure search with the learned potential PET-MAD, 3 runs (92 to 210 atoms): 711 to 1,194 s each on 16 vCPUs (AMD EPYC).", "r²SCAN relaxation in our DFT code, 2 runs (92 to 210 atoms): 155 to 660 s each on 16 vCPUs (Intel Xeon).", "r²SCAN single point in our DFT code (92 atoms): 238 s on 16 vCPUs (Intel Xeon).", "r²SCAN single point in our DFT code (210 atoms): 382 s on 16 vCPUs (Intel Xeon)."]}